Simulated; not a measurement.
{"formula": "BiInCl6", "space_group": "C2", "property": "effective masses", "method": {"name": "r²SCAN+rVV10 without spin–orbit coupling or phonons, as the bare bands' conductivity masses, averaged over each edge's carriers at 300 K", "program": "The DFT code and BoltzTraP2 26.3.1"}, "notes": ["The layers lie in the ab plane.", "A carrier's mass is the harmonic mean over directions.", "The distance to the next band is the least at one k-point, among the states within 0.1 eV of the edge.", "Spin–orbit coupling on its heavy atoms can change the masses markedly.", "Coordinates of k are in the reciprocal axes of the conventional cell.", "The remaining notes are on the crystal's structure and ground state.", "Without spin–orbit coupling, the gap in r²SCAN+rVV10 of a compound of Pb, Bi or Po can be far wider than the real one, as it is in PbTe and Bi₂Te₃.", "With spin–orbit coupling a gap in r²SCAN+rVV10 is usually too narrow, so it needn't be nearer the real one than the gap without."], "caution": "Some of these results are doubtful; see the notes after them.", "structure": {"cell": {"a": 6.697, "b": 11.622, "c": 6.297, "beta": 110.55}, "sites": [["Bi", "2a", 0, 0, 0], ["In", "2a", 0, 0.3318, 0], ["Cl", "4c", 0.2299, 0.1769, 0.2536], ["Cl", "4c", 0.2297, 0.3342, 0.7562], ["Cl", "4c", 0.24, 0.4852, 0.2495]], "relaxed_in": "r²SCAN+rVV10", "starting_structure": "a calculated one from the Open Quantum Materials Database"}, "values": {"electron_mass_mₑ": 1.9, "electron_masses_by_direction_mₑ": {"at 16° from the normal to the bc plane": 1.3, "along b": 1.8, "at 16° from c": 3.6}, "electron_mass_within_layers_mₑ": 1.8, "electron_density_of_states_mass_mₑ": 2.5, "effective_density_of_conduction_states_at_300_K_per_cm3": 1e+20, "conduction_bottom_at": "Γ", "distance_to_the_next_conduction_band_eV": 0.23, "hole_mass_mₑ": 3.3, "hole_masses_by_direction_mₑ": {"at 9° from [101]": 1.8, "along b": 5.0, "at 13° from [10−1]": 6.9}, "hole_mass_within_layers_mₑ": 3.5, "hole_density_of_states_mass_mₑ": 6.2, "effective_density_of_valence_states_at_300_K_per_cm3": 3.8e+20, "valence_top_at": "near k = (0.21, 0.05, 0.26)", "distance_to_the_next_valence_band_eV": 0.52}, "ground_state": {"method": "r²SCAN+rVV10", "program": "dft", "energy_above_hull_meV_per_atom": 17, "magnetic_order": "none"}, "notes_on_the_results": {"notes": ["With spin–orbit coupling the conduction bottom is at a point near k = (0.33, 1, −0.25), so the electrons' masses may differ from these."], "on_the_method": {"known_error": "We have no test on bands as narrow as its holes', whose masses depend strongly on the functional, and whose real carriers often hop as small polarons."}}, "run_times": {"this_property": ["r²SCAN+rVV10 single point with band energies, 4 runs (8 atoms, 36 k-points): from 9 s (bands at 76 k-points) to 15 s (bands at 288 k-points) on 16 vCPUs, summing to 48 s.", "r²SCAN+rVV10 single point with band energies, 2 runs (8 atoms, 36 k-points): 6 s (bands at 1 k-point) and 8 s (bands at 32 k-points) on 4 vCPUs (AMD EPYC).", "BoltzTraP2, band interpolation and Boltzmann transport (8 atoms, 3 bands, 356 irreducible k-points): 6 s on 4 vCPUs (AMD EPYC).", "Together these used 14 vCPU-minutes."]}}